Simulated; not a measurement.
{"formula": "TlAcCl4", "space_group": "Pnma", "property": "Bader charges", "method": {"name": "r²SCAN+rVV10, with Bader's analysis of the density", "program": "our DFT code", "known_error": "In our tests on over 100 crystals, our DFT code's and VASP's mean charges of an element differed by 0.01 e in the median, and by about 0.3 e at most, in perchlorates, where our DFT code's match a calculation with all the electrons."}, "notes": ["A Bader charge is not an oxidation state: in a salt it's usually smaller, and in an alloy it also counts how the atoms share the space.", "Our own script averages the atoms' charges, and gives any maximum of the density on a bond between two like atoms of a non-metal or metalloid to those atoms.", "The values leave out spin–orbit coupling.", "The remaining notes are on the crystal's structure and ground state.", "Without spin–orbit coupling, the gap in r²SCAN+rVV10 of a halide of Tl or Pb is typically about 10% too narrow.", "With spin–orbit coupling a gap in r²SCAN+rVV10 is usually too narrow, so it needn't be nearer the real one than the gap without."], "values": {"mean_charges_e": {"Tl": 0.76, "Ac": 2.27, "Cl": -0.76}, "mean_basin_volumes_Å3": {"Tl": 30.6, "Ac": 22.8, "Cl": 29.0}}, "structure": {"cell": {"a": 7.767, "b": 4.521, "c": 19.298}, "sites": [["Tl", "4c", 0.2159, 0.25, 0.2075], ["Ac", "4c", 0.2521, 0.25, 0.9386], ["Cl", "4c", 0.0103, 0.25, 0.0644], ["Cl", "4c", 0.0925, 0.25, 0.3601], ["Cl", "4c", 0.0854, 0.25, 0.7986], ["Cl", "4c", 0.1444, 0.25, 0.54]], "relaxed_in": "r²SCAN+rVV10", "starting_structure": "a calculated one from the Alexandria database"}, "ground_state": {"method": "r²SCAN+rVV10", "program": "our DFT code", "energy_above_hull_meV_per_atom": 0, "magnetic_order": "none"}, "run_times": {"this_property": ["Our DFT code, r²SCAN+rVV10 single point with Bader charges (24 atoms, 56 k-points): 37 s on 16 vCPUs (Intel Xeon)."]}}